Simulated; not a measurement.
{"formula": "C6H4Cl2N2O2", "space_group": "P2_1/c", "property": "effective masses", "method": {"name": "r²SCAN+rVV10 without spin–orbit coupling or phonons, as the bare bands' conductivity masses, averaged over each edge's carriers at 300 K", "program": "The DFT code and BoltzTraP2 26.3.1"}, "notes": ["A carrier's mass is the harmonic mean over directions.", "The distance to the next band is the least at one k-point, among the states within 0.1 eV of the edge.", "Values are capped at 50 mₑ. A heavier mass is only rough, and the interpolation's noise can make it far too light.", "Coordinates of k are in the reciprocal axes of the conventional cell."], "caution": "The crystal's structure or ground state is in some doubt; see the notes after the results.", "values": {"electron_mass_mₑ": 5.7, "electron_masses_by_direction_mₑ": {"along b": 4.0, "at 16° from [101]": 4.2, "at 15° from [10−1]": 26}, "electron_density_of_states_mass_mₑ": 5.7, "effective_density_of_conduction_states_at_300_K_per_cm3": 3.4e+20, "conduction_bottom_at": "zone-boundary point k = (0.5, 0, 0)", "distance_to_the_next_conduction_band_eV": 0.0, "hole_mass_mₑ": 11, "hole_masses_by_direction_mₑ": {"at 7° from a": 7.6, "along b": 8.4, "at 7° from the normal to the ab plane": "over 50"}, "hole_density_of_states_mass_mₑ": 11, "effective_density_of_valence_states_at_300_K_per_cm3": 8.9e+20, "valence_top_at": "near k = (0.5, 0.39, 0)", "distance_to_the_next_valence_band_eV": 0.0}, "structure": {"cell": {"a": 7.379, "b": 9.41, "c": 12.332, "beta": 119.47}, "sites": [["C", "4e", 0.1793, 0.1338, 0.4658], ["C", "4e", 0.1855, 0.0511, 0.372], ["C", "4e", 0.2392, 0.0722, 0.5789], ["C", "4e", 0.25, 0.5877, 0.8932], ["C", "4e", 0.3104, 0.5684, 0.103], ["C", "4e", 0.3181, 0.6541, 0.0099], ["H", "4e", 0.2342, 0.1313, 0.6523], ["H", "4e", 0.2555, 0.6478, 0.8202], ["H", "4e", 0.3875, 0.6611, 0.4522], ["H", "4e", 0.438, 0.6616, 0.6066], ["O", "4e", 0.3653, 0.5428, 0.3024], ["O", "4e", 0.4344, 0.7538, 0.7484], ["N", "4e", 0.3733, 0.6213, 0.2236], ["N", "4e", 0.3845, 0.7114, 0.5241], ["Cl", "4e", 0.0981, 0.1916, 0.9393], ["Cl", "4e", 0.1148, 0.1231, 0.2284]], "relaxed_in": "r²SCAN+rVV10", "starting_structure": "a measured one from the Crystallography Open Database"}, "ground_state": {"method": "r²SCAN+rVV10", "program": "dft", "energy_above_hull_meV_per_atom": 400, "magnetic_order": "none"}, "notes_on_the_results": {"notes": ["Holes, whose edge lies at a point near k = (0.5, 0.39, 0): 7.59 mₑ at 7° from a, 8.40 along b and 51 at 7° from the normal to the ab plane, with a harmonic mean of 11.1. Their density-of-states mass, with all bands and valleys, is 10.8 mₑ. At the edge's own wavevector, the next band lies 0.02 eV lower. Among the states within 0.1 eV of the edge, that vertical distance falls to zero.", "The remaining notes are on the crystal's structure and ground state.", "In our tests on crystals of molecules, so narrow a gap in r²SCAN+rVV10 was typically 25 to 40% narrower than HSE06's, which may itself be too narrow."], "on_the_method": {"known_error": "We have no test on crystals of molecules or on bands as narrow as its electrons' and holes', whose masses depend strongly on the functional, and whose real carriers often hop as small polarons."}}, "run_times": {"this_property": ["r²SCAN+rVV10 single point with band energies, 6 runs (64 atoms, 12 k-points): from 7 s (bands at 2 k-points) to 1.9 min (bands at 320 k-points) on 16 vCPUs, summing to 6.5 min.", "BoltzTraP2, band interpolation and Boltzmann transport (64 atoms, 8 bands, 304 irreducible k-points): 4 s on 4 vCPUs (AMD EPYC).", "Together these used 1.7 vCPU-hours."]}}